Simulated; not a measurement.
{"formula": "ZrAu", "space_group": "P4/nmm", "property": "optical response and colour of a metal", "method": {"name": "r²SCAN", "program": "dft", "known_error": "In our tests on 21 metals, its reflectance near 633 nm missed the measured one by 4 percentage points in the median, but by 19 to 28 in copper, TiN and AuAl₂, and in an earlier test by 38 in VN."}, "notes": ["The spectrum is that of independent particles, without local fields or spin–orbit coupling. The free electrons' damping isn't calculated, but taken as 0.1 eV. The transitions between bands are smeared by 0.1 eV, and their lifetimes, which would smooth peaks and dips, are left out.", "A reflectance is a flat surface's at normal incidence, and the colour is that of its mirror reflection in daylight. They and ε are means over polarisations. The film is free-standing and has that mean ε, and the sunlight is AM1.5G. The sphere is far smaller than the wavelength, and a value for a range is a mean over photon energy. The dip is the lowest clear local minimum from 390 to 750 nm, and its place is only rough.", "r²SCAN puts the filled d bands of Au too high, so any transitions from them begin too low, in a true metal by some tenths of an eV.", "The lowest plasmon is taken as the first energy at which ε₁ rises through zero with an ε₂ under 2, or under 5 if that zero is sharp. The strongest peak of energy loss can lie far higher. Over 8 eV ε₁ often grazes zero, so the plasmon can be many eV wide, and another zero could have counted. Its energy hasn't been tested against measurement."], "values": {"unscreened_plasma_energy_of_free_electrons_eV": 4.46, "least_unscreened_plasma_energy_over_polarisations_eV": 3.94, "polarisation_of_plasmon_and_onset": "across c", "lowest_plasmon_eV": 13.32, "interband_onset_eV": null, "reflectance_percent": {"450 nm": 57, "550 nm": 55, "633 nm": 50, "650 nm": 49}, "permittivity_at_633_nm": {"ε1": 10, "ε2": 22}, "dip_in_reflectance": {"wavelength_nm": 700, "reflectance_percent": 48}, "interband_ε2": {"0.5 eV": 5.3, "0.75 eV": 13, "1 eV": 26, "1.25 eV": 28, "1.5 eV": 24, "2 eV": 23, "3 eV": 16, "5 eV": 9.6}, "colour_CIELAB": {"L*": 79, "a*": -2, "b*": -2, "C*": 3}, "sunlight_absorbed_by_an_opaque_piece_percent": 46, "daylight_through_a_10_nm_film_percent": 18, "width_of_hyperbolic_range_eV": 0.0, "absorption_of_a_small_sphere_in_water_um2_per_um3": {"400 to 700 nm": 11, "700 to 1350 nm": 4.9}, "mean_interband_ε2_from_800_to_2500_nm": 21}, "structure": {"origin_choice": 2, "cell": {"a": 3.54, "c": 6.357}, "sites": [["Zr", "2c", 0.25, 0.25, 0.1512], ["Au", "2c", 0.25, 0.25, 0.6274]], "relaxed_in": "r²SCAN", "starting_structure": "a calculated one from the Open Quantum Materials Database"}, "ground_state": {"method": "r²SCAN", "program": "dft", "energy_above_hull_meV_per_atom": 0, "magnetic_order": "none"}, "notes_on_the_results": {"notes": ["The free electrons' plasma energy is 4.46 eV (4.7 across c and 3.9 along c). The plasmon is given for light polarised across c, where the crystal conducts best. That polarisation's ε₁ first rises through zero at 0.75 eV, but with an ε₂ of 19 that is too damped to count as a plasmon. The lowest zero that is sharp, or has little loss, is the plasmon at 13.32 eV.", "Up to 8 eV, the mean ε₂ of the transitions between bands has local peaks of 29 at 1.3 eV and 26 at 2.3 eV. For light polarised across c, the ε₂ of the transitions between bands is already over 1 at 0.3 eV, the lowest energy that is looked at, so no onset is given. A clear window, in which it stays under 1 just above the plasmon, is looked for only where the plasmon lies under 5 eV.", "At 633 nm, depending on the polarisation, it reflects 53% across c and 45% along c, a contrast of 8 points.", "The absorption of a small sphere of it in water has no strong, clear peak between 0.5 and 5 eV, but rises to 51 μm² per μm³ by 5 eV. The sphere's plasmon needs ε₁ near −3.5 and a small ε₂.", "From 3.81 eV to 4.27 eV, ε₁ is negative for one polarisation and positive for another, and that is the widest of several such stretches. But to count as hyperbolic it has to be larger in size than ε₂ in both, and no such range is 0.05 eV wide. Within that stretch it comes nearest at 4.04 eV, where ε is −1.0 + 10i across c and 2.3 + 8.0i along c."]}, "run_times": {"this_property": ["r²SCAN single point with independent-particle optics (4 atoms, 720 k-points, 180-point k-mesh for the optics, 66 bands, k·p interpolation between the k-points): 25 s on 4 vCPUs (AMD EPYC)."]}}